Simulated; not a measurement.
{"formula": "Co(C7H7ON)2(SCN)2", "space_group": "P-1", "property": "a calculation that gave no result", "of": {"calculation": "an absorption spectrum", "settings": {"gap": "HSE06", "wavelength": 589, "thickness": 500}}, "method": {"name": "an absorption spectrum, for the crystal as relaxed in r²SCAN+rVV10", "program": "dft"}, "notes": ["The remaining notes are on the crystal's structure and ground state.", "Without a U, the gap in r²SCAN+rVV10 of a compound with moments on an open d shell can be several times too narrow.", "r²SCAN+rVV10 can choose the wrong magnetic order, or give one to a crystal that really has none."], "caution": "The crystal's structure or ground state is in some doubt; see the notes after the results.", "structure": {"cell": {"a": 5.568, "b": 8.272, "c": 10.01, "alpha": 79.19, "beta": 85.57, "gamma": 67.53}, "sites": [["Co", "1a", 0, 0, 0], ["C", "2i", 0.0102, 0.5113, 0.7586], ["C", "2i", 0.057, 0.3574, 0.8539], ["C", "2i", 0.1039, 0.1594, 0.4536], ["C", "2i", 0.1845, 0.4402, 0.3373], ["C", "2i", 0.2495, 0.2792, 0.4471], ["C", "2i", 0.2639, 0.7011, 0.2338], ["C", "2i", 0.3241, 0.5494, 0.3308], ["C", "2i", 0.5833, 0.9001, 0.8724], ["O", "2i", 0.4183, 0.2507, 0.5289], ["N", "2i", 0.0753, 0.7492, 0.1418], ["N", "2i", 0.243, 0.0644, 0.1008], ["H", "2i", 0.1065, 0.7675, 0.5447], ["H", "2i", 0.1257, 0.5904, 0.7613], ["H", "2i", 0.1482, 0.0954, 0.3636], ["H", "2i", 0.163, 0.0583, 0.5443], ["H", "2i", 0.207, 0.3172, 0.9294], ["H", "2i", 0.3675, 0.7889, 0.23], ["H", "2i", 0.4791, 0.518, 0.4014], ["S", "2i", 0.3439, 0.8476, 0.8386]], "relaxed_in": "r²SCAN+rVV10", "starting_structure": "a measured one from the Crystallography Open Database"}, "ground_state": {"method": "r²SCAN+rVV10", "program": "dft", "energy_above_hull_meV_per_atom": 253, "magnetic_order": "antiferromagnetic"}, "notes_on_the_results": {"notes": ["The electrons settled in another state when the spectrum was calculated.", "The remaining notes are on the crystal's structure and ground state.", "The crystal's relaxation moved far from the starting structure.", "Its volume ends 9% smaller than in the measured structure from which it began. The calculation leaves out thermal and zero-point expansion.", "An atom of Co has a shortest bond of 2.02 Å, against 2.22 in the starting structure."]}, "run_times": {"this_calculation": ["r²SCAN+rVV10 single point with independent-particle optics, with its SCF unconverged (78 atoms, 60 k-points, 1 k-point for the optics, 104 empty bands, spin-polarised): 8.0 min on 16 vCPUs (AMD EPYC).", "r²SCAN+rVV10 single point with independent-particle optics (78 atoms, 60 k-points, 1 k-point for the optics, 104 empty bands, spin-polarised): 3.1 min on 32 vCPUs (AMD EPYC).", "Together these used 3.8 vCPU-hours."]}}